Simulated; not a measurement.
{"formula": "C4H4ClCuN2S", "space_group": "P-1", "property": "effective masses", "method": {"name": "r²SCAN+rVV10 without spin–orbit coupling or phonons, as the bare bands' conductivity masses, averaged over each edge's carriers at 300 K", "program": "The DFT code and BoltzTraP2 26.3.1"}, "notes": ["A carrier's mass is the harmonic mean over directions.", "The distance to the next band is the least at one k-point, among the states within 0.1 eV of the edge.", "A density-of-states mass gives the effective density of states at 300 K, and can lie under the conductivity mass where a band isn't parabolic.", "Values are capped at 50 mₑ. A heavier mass is only rough, and the interpolation's noise can make it far too light.", "Coordinates of k are in the reciprocal axes of the conventional cell.", "The remaining notes are on the crystal's structure and ground state.", "r²SCAN binds monovalent Cu in halides too weakly against divalent Cu and the metal, by 0.3 to 0.5 eV for each Cu atom in our tests against measurement. So it makes the real CuCl, CuBr and CuI unstable, and halides with less Cu too stable.", "r²SCAN+rVV10 puts Cu's and Ag's filled d levels too high, so such a compound's gap is typically 0.6 to 1.1 eV too narrow, and can close."], "caution": "Some of these results are doubtful; see the notes after them.", "structure": {"cell": {"a": 7.234, "b": 7.334, "c": 12.867, "alpha": 84.63, "beta": 83.88, "gamma": 63.87}, "sites": [["Cu", "2i", 0.0514, 0.1835, 0.2546], ["Cu", "2i", 0.1659, 0.0036, 0.8425], ["C", "2i", 0.1046, 0.3911, 0.6842], ["C", "2i", 0.1567, 0.6198, 0.561], ["C", "2i", 0.2634, 0.4708, 0.4896], ["C", "2i", 0.2877, 0.2776, 0.5199], ["C", "2i", 0.2912, 0.9158, 0.0615], ["C", "2i", 0.3315, 0.4025, 0.9804], ["C", "2i", 0.4165, 0.3726, 0.8793], ["C", "2i", 0.4495, 0.2735, 0.0586], ["N", "2i", 0.0796, 0.5832, 0.6557], ["N", "2i", 0.2073, 0.2436, 0.6144], ["N", "2i", 0.3636, 0.8795, 0.9606], ["N", "2i", 0.3985, 0.7848, 0.1389], ["H", "2i", 0.1306, 0.7758, 0.5418], ["H", "2i", 0.2368, 0.0955, 0.6397], ["H", "2i", 0.18, 0.5225, 0.9989], ["H", "2i", 0.3243, 0.5053, 0.414], ["H", "2i", 0.3385, 0.8166, 0.2159], ["H", "2i", 0.3635, 0.1492, 0.4706], ["H", "2i", 0.347, 0.4702, 0.8121], ["H", "2i", 0.3956, 0.2945, 0.1407], ["S", "2i", 0.0136, 0.3363, 0.8041], ["S", "2i", 0.0678, 0.1279, 0.0912], ["Cl", "2i", 0.2523, 0.9214, 0.3641], ["Cl", "2i", 0.3723, 0.8024, 0.7062]], "relaxed_in": "r²SCAN+rVV10", "starting_structure": "a measured one from the Crystallography Open Database"}, "values": {"electron_mass_mₑ": 6.0, "electron_masses_by_direction_mₑ": {"at 7° from the normal to the bc plane": 2.5, "at 5° from b": 9.9, "normal to the ab plane": "over 50"}, "electron_density_of_states_mass_mₑ": 7.8, "effective_density_of_conduction_states_at_300_K_per_cm3": 5.5e+20, "conduction_bottom_at": "near k = (0.09, 0.19, 0.29)", "distance_to_the_next_conduction_band_eV": 0.21, "hole_mass_mₑ": 26, "hole_masses_by_direction_mₑ": {"at 10° from b": 17, "at 18° from the normal to the bc plane": 29, "at 15° from c": "over 50"}, "hole_density_of_states_mass_mₑ": 12, "effective_density_of_valence_states_at_300_K_per_cm3": 1e+21, "valence_top_at": "Γ", "distance_to_the_next_valence_band_eV": 0.0}, "ground_state": {"method": "r²SCAN+rVV10", "program": "dft", "energy_above_hull_meV_per_atom": 239, "magnetic_order": "none"}, "notes_on_the_results": {"notes": ["The conduction band comes within 0.02 eV of its bottom at Γ too.", "Electrons, whose edge lies at a point near k = (0.09, 0.19, 0.29): 2.51 mₑ at 7° from the normal to the bc plane, 9.86 at 5° from b and 350 normal to the ab plane, with a harmonic mean of 5.97. Their band comes within 0.02 eV of that edge at Γ, where the gap counts as direct. Their density-of-states mass, with all bands and valleys, is 7.83 mₑ. At the edge's own wavevector, the next band lies 0.37 eV higher. Among the states within 0.1 eV of the edge, that vertical distance falls to about 0.21 eV.", "Holes, whose edge lies at Γ: 16.7 mₑ at 10° from b, 29.1 at 18° from the normal to the bc plane and 50 at 15° from c, with a harmonic mean of 26.3. Their density-of-states mass, with all bands and valleys, is 11.9 mₑ. At the edge's own wavevector, the next band lies 0.09 eV lower. Among the states within 0.1 eV of the edge, that vertical distance falls to zero.", "The gap of these bands, 1.15 eV, is well under HSE06's with spin–orbit coupling, 2.15, so their edges may be other states than the real ones, or have other shapes.", "The remaining notes are on the crystal's structure and ground state.", "Its volume ends 5% smaller than in the measured structure from which it began. The calculation leaves out thermal and zero-point expansion."], "on_the_method": {"known_error": "We have no test on bands as narrow as its electrons' and holes', whose masses depend strongly on the functional, and whose real carriers often hop as small polarons."}}, "run_times": {"this_property": ["r²SCAN+rVV10 single point with band energies, 6 runs (52 atoms, 18 k-points): from 10 s (bands at 1 k-point) to 63 s (bands at 320 k-points) on 16 vCPUs (AMD EPYC), summing to 4.0 min.", "BoltzTraP2, band interpolation and Boltzmann transport (52 atoms, 9 bands, 354 irreducible k-points): 6 s on 4 vCPUs (AMD EPYC).", "Together these used 64 vCPU-minutes."]}}